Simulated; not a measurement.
{"formula": "Mg(SCN)2·4H2O", "space_group": "P2_1/c", "property": "electric field gradients and quadrupole couplings", "method": {"name": "r²SCAN+rVV10", "program": "dft", "known_error": "In our tests on 74 crystals, 83 quadrupole couplings of various elements lay typically 10% from the measured ones, and within 25% four times in five, though small ones can be far off."}, "notes": ["The gradients are for atoms at rest. Vzz is the tensor's principal value of largest size. A coupling is the size of eQVzz/h, for the isotope's tabulated quadrupole moment Q (Stone, IAEA, INDC(NDS)-0833, 2021). A site's number counts its element's sites in the structure's order.", "Our tests had no ²H, and no ¹⁴N in a molecule. Where water or a CH₃, NH₃ or NH₄ group turns, a measured coupling is an average, and can be far smaller.", "The remaining notes are on the crystal's structure and ground state.", "In a crystal of molecules, the gap in r²SCAN+rVV10 was typically 35 to 45% narrower than by G₀W₀ in our tests."], "values": {"sites": {"N": {"Vzz_1e21_V_per_m2": -3.97, "asymmetry": 0.19, "Vzz_axis": "towards a neighbouring C", "isotope": "14N", "quadrupole_coupling_size_MHz": 1.96, "highest_NQR_line_MHz": 1.57}, "H1": {"Vzz_1e21_V_per_m2": 3.6, "asymmetry": 0.14, "isotope": "2H", "quadrupole_coupling_size_MHz": 0.249, "highest_NQR_line_MHz": 0.195}, "H2": {"Vzz_1e21_V_per_m2": 3.78, "asymmetry": 0.13, "isotope": "2H", "quadrupole_coupling_size_MHz": 0.261, "highest_NQR_line_MHz": 0.205}, "H3": {"Vzz_1e21_V_per_m2": 3.54, "asymmetry": 0.1, "isotope": "2H", "quadrupole_coupling_size_MHz": 0.244, "highest_NQR_line_MHz": 0.19}, "H4": {"Vzz_1e21_V_per_m2": 3.52, "asymmetry": 0.11, "isotope": "2H", "quadrupole_coupling_size_MHz": 0.243, "highest_NQR_line_MHz": 0.189}, "Mg": {"Vzz_1e21_V_per_m2": 1.1, "asymmetry": 0.77, "isotope": "25Mg", "quadrupole_coupling_size_MHz": 5.31, "highest_NQR_line_MHz": 1.46}, "C": {"Vzz_1e21_V_per_m2": -3.37, "asymmetry": 0.04}, "O1": {"Vzz_1e21_V_per_m2": -14.5, "asymmetry": 0.73, "isotope": "17O", "quadrupole_coupling_size_MHz": 8.98, "highest_NQR_line_MHz": 2.48}, "O2": {"Vzz_1e21_V_per_m2": -13.1, "asymmetry": 0.8, "isotope": "17O", "quadrupole_coupling_size_MHz": 8.11, "highest_NQR_line_MHz": 2.22}, "S": {"Vzz_1e21_V_per_m2": 21.5, "asymmetry": 0.12, "isotope": "33S", "quadrupole_coupling_size_MHz": 36.1, "highest_NQR_line_MHz": 18.1}}}, "structure": {"cell": {"a": 7.683, "b": 9.063, "c": 7.031, "beta": 112.07}, "sites": [["N", "4e", 0.1866, 0.176, 0.1071], ["H", "4e", 0.1168, 0.693, 0.825], ["H", "4e", 0.2058, 0.5385, 0.896], ["H", "4e", 0.243, 0.5611, 0.3266], ["H", "4e", 0.3198, 0.6273, 0.5429], ["Mg", "2a", 0, 0, 0], ["C", "4e", 0.2829, 0.2197, 0.6434], ["O", "4e", 0.1017, 0.5883, 0.7902], ["O", "4e", 0.2032, 0.619, 0.4213], ["S", "4e", 0.4169, 0.0736, 0.6876]], "relaxed_in": "r²SCAN+rVV10", "starting_structure": "a measured one from the Crystallography Open Database"}, "ground_state": {"method": "r²SCAN+rVV10", "program": "dft", "energy_above_hull_meV_per_atom": 115, "magnetic_order": "none"}, "notes_on_the_results": {"notes": ["By Löwdin's projections, N's p orbital along the axis of Vzz holds 1.49 electrons, and the two across it 1.25 each on average. These counts move charge from anions to cations, so they compare only between sites with like neighbours, and to about 0.03 electron. In our tests such counts followed large changes of a gradient, but not always those of about 10%.", "The remaining notes are on the crystal's structure and ground state.", "Its volume ends 7% smaller and its cell's c ends 6% shorter than in the measured structure from which it began. The calculation leaves out thermal and zero-point expansion."]}, "run_times": {"this_property": ["r²SCAN+rVV10 single point with electric field gradients (38 atoms, 90 k-points): 12 s on 16 vCPUs (AMD EPYC).", "r²SCAN+rVV10 single point (38 atoms, 90 k-points): 22 s on 16 vCPUs (AMD EPYC).", "Together these used 9.1 vCPU-minutes."]}}